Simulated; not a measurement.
{"formula": "Na", "space_group": "Im-3m", "property": "optical response and colour of a metal", "method": {"name": "r²SCAN", "program": "dft", "known_error": "In our tests on 21 metals, its reflectance near 633 nm missed the measured one by 4 percentage points in the median, but by 19 to 28 in copper, TiN and AuAl₂, and in an earlier test by 38 in VN."}, "notes": ["The spectrum is that of independent particles, without local fields or spin–orbit coupling. The free electrons' damping isn't calculated, but taken as 0.1 eV. The transitions between bands are smeared by 0.1 eV, and their lifetimes, which would smooth peaks and dips, are left out.", "A reflectance is a flat surface's at normal incidence, and the colour is that of its mirror reflection in daylight. They and ε are means over polarisations. The film is free-standing and has that mean ε, and the sunlight is AM1.5G. The sphere is far smaller than the wavelength, and a value for a range is a mean over photon energy.", "The lowest plasmon is taken as the first energy at which ε₁ rises through zero with an ε₂ under 2, or under 5 if that zero is sharp. The strongest peak of energy loss can lie far higher."], "values": {"unscreened_plasma_energy_of_free_electrons_eV": 6.12, "lowest_plasmon_eV": 5.98, "interband_onset_eV": null, "reflectance_percent": {"450 nm": 94, "550 nm": 96, "633 nm": 96, "650 nm": 97}, "permittivity_at_633_nm": {"ε1": -8.6, "ε2": 0.5}, "interband_ε2": {"0.5 eV": 0.0, "0.75 eV": 0.0, "1 eV": 0.0, "1.25 eV": 0.0, "1.5 eV": 0.0, "2 eV": 0.01, "3 eV": 0.12, "5 eV": 0.04}, "plasmonic_quality_−ε1/ε2_at_633_nm": 17, "colour_CIELAB": {"L*": 98, "a*": 0, "b*": 1, "C*": 1}, "sunlight_absorbed_by_an_opaque_piece_percent": 4, "daylight_through_a_10_nm_film_percent": 82, "absorption_of_a_small_sphere_in_water_um2_per_um3": {"400 to 700 nm": 190, "700 to 1350 nm": 1.0}, "mean_interband_ε2_from_800_to_2500_nm": 0.0}, "measured": ["The measured plasma energy is 5.7 eV, by fitting optical data (quoted by Prandini et al., arXiv:1906.06942, 2019).", "Measured: plasma energy 5.71 eV (bcc, optical).", "Measured: plasma energy 5.7 eV (Drude fit to optical data)."], "structure": {"cell": {"a": 4.224}, "sites": [["Na", "2a", 0, 0, 0]], "relaxed_in": "r²SCAN", "starting_structure": "a measured one from the Crystallography Open Database"}, "ground_state": {"method": "r²SCAN", "program": "dft", "energy_above_hull_meV_per_atom": 0, "magnetic_order": "none"}, "notes_on_the_results": {"notes": ["With the transitions between bands, the lowest plasmon lies at 5.98 eV, where the mean ε₁ rises through zero and ε₂, with the free electrons' part, is 0.05.", "Up to 8 eV, the mean ε₂ of the transitions between bands has a local peak of 0.12 at 3.0 eV. It stays under 1 up to 18 eV, the highest energy that is looked at. A clear window, in which it stays under 1 just above the plasmon, is looked for only where the plasmon lies under 5 eV.", "Between 0.5 and 5 eV, a small sphere of it in water absorbs with its most prominent peak at 2.83 eV, where its cross-section for each volume is 1068 μm² per μm³ and ε is −3.5 + 0.28i. The sphere's plasmon needs ε₁ near −3.5 and a small ε₂."]}, "run_times": {"this_property": ["r²SCAN single point with independent-particle optics (1 atom, 12×12×12 k-mesh, 11 empty bands): 3 s on 4 vCPUs (AMD EPYC)."]}}